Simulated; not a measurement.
{"formula": "HgSnS", "space_group": "P3m1", "property": "Seebeck coefficient against doping and temperature", "of": {"carriers": "electrons"}, "method": {"name": "Boltzmann equation at a constant relaxation time, on r²SCAN's bands with spin–orbit coupling and without rVV10", "program": "The DFT code and BoltzTraP2 26.3.1", "known_error": "In our tests on 18 doped crystals with gaps under 1 eV in r²SCAN, it missed 76 measured coefficients by 24 μV/K in the median, and nine in ten by under 100."}, "notes": ["BoltzTraP2 interpolated the bands from 581 k-points that symmetry leaves distinct, and misses further points near the edges by about 1 meV.", "The undoped values hang on the gap, and the coefficient above all on the assumption that electrons and holes have the same relaxation time. At 300 K they hold only for a perfect crystal, since a real one's defects can outnumber so few carriers.", "Each mass is that of one parabolic band with as many electrons and the same conductivity or Seebeck coefficient. Those are of the electrons alone, and count the undoped crystal's own among them.", "The values without an axis are for grains of all orientations side by side.", "While one sign of carrier conducts, the coefficient depends on how the relaxation time changes with energy, and not on its length. The second set of values has scattering in proportion to the density of states, which in doped crystals missed measurements by more, nearly always falling short, and sometimes had the wrong sign.", "Doping only moves the Fermi level in the static crystal's bands, which is crude at 10²¹ per cm³. Phonon drag and polarons are left out, and whether the crystal can be so doped or so heated isn't calculated."], "caution": "Some of these results are doubtful; see the notes after them.", "structure": {"cell": {"a": 3.705, "c": 7.263}, "sites": [["Hg", "1a", 0, 0, 0], ["Sn", "1b", "1/3", "2/3", 0.4065], ["S", "1c", "2/3", "1/3", 0.6091]], "relaxed_in": "r²SCAN+rVV10", "starting_structure": "a calculated one from the Alexandria database"}, "values": {"net_doping_per_cm3": [1e+18, 1e+19, 1e+20, 1e+21], "seebeck_coefficient_microvolt_per_K": {"300 K": [-468, -273, -107, -36], "600 K": [-242, -355, -183, -70], "900 K": [-93, -220, -236, -100]}, "seebeck_coefficient_with_scattering_by_density_of_states_microvolt_per_K": {"300 K": [-416, -224, -70, -11], "600 K": [-297, -300, -125, -22], "900 K": [-131, -211, -166, -41]}, "seebeck_coefficient_by_axis_microvolt_per_K": {"a": {"300 K": [-468, -273, -106, -34], "600 K": [-459, -363, -182, -66], "900 K": [-335, -351, -236, -95]}, "c": {"300 K": [-468, -274, -107, -40], "600 K": [19, -337, -186, -77], "900 K": [120, -44, -235, -109]}}, "conductivity_over_relaxation_time_1e18_per_ohm_m_s": {"300 K": [0.1, 1.0, 10, 78], "600 K": [0.24, 1.0, 9.5, 76], "900 K": [1.4, 1.7, 9.0, 74]}, "conductivity_over_relaxation_time_by_axis_1e18_per_ohm_m_s": {"a": {"300 K": [0.11, 1.1, 10, 78], "600 K": [0.19, 1.0, 9.8, 76], "900 K": [1.0, 1.5, 9.1, 73]}, "c": {"300 K": [0.098, 0.97, 9.4, 77], "600 K": [0.32, 0.97, 9.0, 77], "900 K": [2.3, 2.2, 8.7, 76]}}, "undoped_seebeck_coefficient_microvolt_per_K": {"300 K": -117, "600 K": -85, "900 K": -74}, "undoped_seebeck_coefficient_with_scattering_by_density_of_states_microvolt_per_K": {"300 K": -417, "600 K": -196, "900 K": -118}, "undoped_seebeck_coefficient_by_axis_microvolt_per_K": {"a": {"300 K": -762, "600 K": -437, "900 K": -329}, "c": {"300 K": 366, "600 K": 198, "900 K": 138}}, "undoped_conductivity_over_relaxation_time_1e18_per_ohm_m_s": {"300 K": 0.0013, "600 K": 0.21, "900 K": 1.4}, "undoped_conductivity_over_relaxation_time_by_axis_1e18_per_ohm_m_s": {"a": {"300 K": 0.00081, "600 K": 0.14, "900 K": 0.96}, "c": {"300 K": 0.0022, "600 K": 0.34, "900 K": 2.3}}, "undoped_carriers_of_each_sign_per_cm3": {"300 K": 6900000000000000.0, "600 K": 1.2e+18, "900 K": 9.1e+18}, "fermi_level_above_the_conduction_band_bottom_eV": {"300 K": [-0.08, -0.01, 0.09, 0.35], "600 K": [-0.18, -0.09, 0.06, 0.33], "900 K": [-0.19, -0.15, 0.01, 0.31]}, "conductivity_mass_in_electron_masses": {"300 K": [0.27, 0.27, 0.28, 0.36], "600 K": [0.29, 0.29, 0.3, 0.37], "900 K": [0.31, 0.31, 0.32, 0.38]}, "seebeck_mass_in_electron_masses": {"300 K": [0.82, 0.82, 0.84, 1.2], "600 K": [0.86, 0.87, 0.89, 1.2], "900 K": [0.94, 0.94, 0.97, 1.2]}, "highest_power_factor_over_relaxation_time_1e10_W_per_m_K2_s": {"300 K": 12, "600 K": 37, "900 K": 74}, "doping_at_that_power_factor_per_cm3": {"300 K": 7e+19, "600 K": 8e+20, "900 K": 9e+20}, "seebeck_coefficient_at_that_power_factor_microvolt_per_K": {"300 K": -132, "600 K": -79, "900 K": -107}, "with_a_coefficient_of_at_least_100_microvolt_per_K": {"highest_power_factor_over_relaxation_time_1e10_W_per_m_K2_s": {"600 K": 37}, "doping_at_that_power_factor_per_cm3": {"600 K": 4e+20}, "seebeck_coefficient_at_that_power_factor_microvolt_per_K": {"600 K": -102}}, "gap_of_these_bands_eV": 0.44}, "ground_state": {"method": "r²SCAN+rVV10", "program": "dft", "energy_above_hull_meV_per_atom": 133, "magnetic_order": "none"}, "notes_on_the_results": {"notes": ["The undoped crystal's own electrons and holes change the coefficient by 10 μV/K or more up to 10¹⁹ per cm³ at 600 K and up to 10¹⁹ at 900 K, and the second set's often at heavier doping and lower temperature too. Those values hang on the gap, and on giving electrons and holes the same relaxation time. r²SCAN usually makes a gap too narrow. HSE06 gives these bands a gap of 0.62 eV.", "The bands have a gap of 0.44 eV, against a gap of 0.50 eV without spin–orbit coupling.", "Within 0.3 eV of their bottom, the conduction bands have minima at M (3 valleys). Valleys with a barrier of under 15 meV between them count as one.", "The highest power factor is sought among the dopings of 10¹⁷ to 10²¹ per cm³ that give the coefficient the carriers' own sign, and leave the Fermi level within 0.5 eV of the gap. At 600 K its coefficient is under 100 μV/K in size, so the carriers' own conduction of heat would leave a poor thermoelectric.", "The remaining notes are on the crystal's structure and ground state.", "Another structure of this formula, one from Alexandria in space group P2_1/m, lies 41 meV per atom below the crystal.", "In r²SCAN+rVV10, a gap as narrow as this crystal's is often half the real one, or less."]}, "run_times": {"this_property": ["r²SCAN single point, 2 runs (3 atoms): 5 s (144 k-points) and 9 s (500 k-points) on 4 vCPUs (AMD EPYC).", "r²SCAN single point with band energies, 3 runs (3 atoms, 375 k-points): from 6 s (bands at 15 k-points) to 14 s (bands at 208 k-points) on 4 vCPUs (AMD EPYC), summing to 28 s.", "r²SCAN+SOC single point with band energies (3 atoms, 243 k-points, bands at 58 k-points): 10 s on 4 vCPUs (AMD EPYC).", "r²SCAN+SOC single point with band energies, 3 runs (3 atoms, 243 k-points): from 8 s (bands at 126 k-points) to 25 s (bands at 257 k-points) on 16 vCPUs, summing to 43 s.", "BoltzTraP2, band interpolation and Boltzmann transport (3 atoms, 6 bands, 581 irreducible k-points): 41 s on 4 vCPUs (Intel Xeon).", "BoltzTraP2, band interpolation and search for valleys (3 atoms, 6 bands, 581 irreducible k-points): 41 s on 4 vCPUs (Intel Xeon).", "Together these used 20 vCPU-minutes."]}}